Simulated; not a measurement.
{"formula": "CdO", "space_group": "P6_3mc", "property": "relaxed structure and formation energy", "method": {"name": "r²SCAN", "program": "dft", "known_error": "On oxides and halides in our tests, it missed measured formation enthalpies by 0.07 eV per atom and volumes by 1% on average. Its competing phases and elements may have used any of our builds. Put on one zero, their energies agreed within 0.13 meV per atom in nine of ten, but about one magnetic run in fifty ended in another state."}, "notes": ["A learned potential took the relaxation's first steps, and DFT finished it. No distortion of lower symmetry was looked for, except any that an order of spins or orbitals brings, so the crystal may be unstable against one.", "The hull is built from a list of measured and predicted phases of these elements, in the same method. Most of those were relaxed by a learned potential and then loosely by DFT, which in a few left the potential's cell as it was.", "A label such as Cd1 counts that element's sites, in the structure's order.", "The formation energy is relative to hcp Cd and O₂ molecules.", "The gap of an oxide of Zn, Cd, In or tetravalent Sn in r²SCAN is often half the real one."], "caution": "Some of these results are doubtful; see the notes after them.", "values": {"formation_energy_eV_per_atom": -1.17, "energy_above_hull_meV_per_atom": 87, "cohesive_energy_eV_per_atom": 3.13, "band_gap_eV": 0.1, "gap_is_direct": true, "least_direct_gap_eV": 0.1, "density_g_per_cm3": 6.54, "volume_Å3_per_atom": 16.31, "magnetic_order": "none", "dimensions_of_bonding": 3, "is_polar": true, "nearest_neighbours_Å": {"Cd–O": 2.19}, "neighbours": {"Cd1": "4 O (3 at 2.19 and 1 at 2.21 Å) [CdO₄ tetrahedron]", "Cd2": "4 O (3 at 2.19 and 1 at 2.20 Å) [CdO₄ tetrahedron]", "O1": "4 Cd (3 at 2.19 and 1 at 2.21 Å)", "O2": "4 Cd (3 at 2.19 and 1 at 2.20 Å)"}, "shortest_distances_of_other_pairs_Å": {"Cd–Cd": 3.56}, "lowest_mixture_of_other_formulas": [{"formula": "Cd4O3", "space_group": "R-3m", "share_of_atoms": 0.7, "formation_energy_eV_per_atom": -1.024, "structure_is_from": "Alexandria"}, {"formula": "CdO2", "space_group": "Pa-3", "share_of_atoms": 0.3, "formation_energy_eV_per_atom": -0.67, "structure_is_from": "the Materials Project"}], "energy_above_that_mixture_meV_per_atom": -252}, "measured": ["Measured on CdO (rocksalt, Fm-3m): band gap 0.84 eV (300 K, indirect).", "Measured on CdO (rocksalt, Fm-3m): cohesive energy 3.2 eV per atom.", "Measured on CdO (rock salt, Fm-3m): cohesive energy 147.5 kcal/mol, or 3.198 eV per atom.", "Measured on CdO (Fm-3m): density 8 g/cm³.", "Measured on CdO (Fm-3m): density 8.15 g/cm³ (293 K, crystalline).", "Measured on CdO (cubic, Fm-3m): density 8150 kg/m³ (298 K).", "Measured on CdO (cubic, Fm-3m): formation enthalpy -60.86 kcal/mol (298 K).", "Measured on CdO (cubic, Fm-3m): formation enthalpy -258.4 kJ/mol (298 K).", "Measured on CdO (monteponite, Fm-3m): formation enthalpy -258.2 kJ/mol.", "Measured on CdO (Fm-3m): optical gap 2.5 eV.", "Measured on CdO (cubic, Fm-3m): smallest direct gap 2.27 eV.", "Measured on CdO (Fm-3m): smallest direct gap 2.2 eV.", "Measured on CdO (Fm-3m): smallest direct gap 2.29 eV (polycrystal, optical, degenerate n-type, annealed at 1000 C, Burstein-shifted, photocurrent spectroscopy).", "Measured on CdO (Fm-3m): volume 12.95 Å³/atom (diffraction)."], "structure": {"cell": {"a": 3.608, "c": 11.568}, "sites": [["Cd", "2a", 0, 0, 0], ["Cd", "2b", "1/3", "2/3", 0.2503], ["O", "2a", 0, 0, 0.1909], ["O", "2b", "1/3", "2/3", 0.4404]], "relaxed_in": "r²SCAN", "before_relaxation": {"source": "a calculated one from the Alexandria database", "space_group": "P6_3mc", "cell": {"a": 3.661, "c": 11.797}, "sites": [["Cd", "2a", 0, 0, 0], ["Cd", "2b", "1/3", "2/3", 0.2503], ["O", "2a", 0, 0, 0.1901], ["O", "2b", "1/3", "2/3", 0.4396]]}}, "notes_on_the_results": {"notes": ["With a gap as narrow as this crystal's, r²SCAN can put the wrong valley lowest, as it does in Ge.", "Through its 4 O, each Cd shares corners with 12 Cd (Cd–O–Cd 108 to 111°).", "The crystal lies 87 meV per atom above another structure of this formula, a measured one (COD 9006671) in space group Fm-3m. That structure has a formation energy of −1.257 eV per atom and 13.0 Å³ per atom, and is listed with 2 atoms in its primitive cell. On its own mesh of k-points, that structure's gap is 0.1 eV in r²SCAN (a full calculation, which looks between those k-points, may find it up to 1 eV narrower, or closed).", "No moments survive from a start with parallel spins.", "The band gap is direct, at Γ."]}, "run_times": {"relaxation_and_ground_state": ["The learned potential PET-MAD, first guess at the structure, which DFT may not use (8 atoms): 14 s on 4 vCPUs (AMD EPYC).", "r²SCAN single point, 4 runs (8 atoms): from 6 s (147 k-points, light settings) to 12 s (400 k-points) on 4 vCPUs (AMD EPYC), summing to 35 s.", "r²SCAN relaxation (8 atoms, 192 k-points, 5 steps): 11 s on 4 vCPUs (AMD EPYC).", "r²SCAN single point with band energies, 2 runs (8 atoms, 243 k-points): 9 s (bands at 3 k-points) and 16 s (bands at 101 k-points) on 4 vCPUs (AMD EPYC).", "Together these used 5.7 vCPU-minutes."]}}